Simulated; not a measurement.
{"formula": "CoVTe2", "space_group": "Cmce", "property": "altermagnetism and spin splitting", "method": {"name": "r²SCAN+rVV10", "program": "dft", "known_error": "Its classing of a given order agreed with a second analysis for all 137 antiferromagnets in our tests, so it is as sure as the calculated order and structure."}, "notes": ["The values leave out spin–orbit coupling.", "The remaining notes are on the crystal's structure and ground state.", "r²SCAN+rVV10 can give a metal moments that are too large, or that the real one lacks, and can choose the wrong order.", "r²SCAN puts the magnetic metals Cr, Fe and Co too low in energy beside many of their compounds, so this crystal's energy above the hull may be too high."], "structure": {"cell": {"a": 7.808, "b": 14.573, "c": 6.272}, "sites": [["Co", "8f", 0, 0.0568, 0.1395], ["V", "8d", 0.2926, 0, 0], ["Te", "8e", 0.25, 0.1556, 0.25], ["Te", "8f", 0, 0.1068, 0.7388]], "relaxed_in": "r²SCAN+rVV10", "starting_structure": "a guess, made by putting other elements into another crystal's structure, and relaxing or resizing it with learned potentials"}, "values": {"is_altermagnet": false, "largest_spin_moment_within_a_sphere_μB": 1.69, "best_other_order_less_best_altermagnet_meV_per_magnetic_atom": -38}, "ground_state": {"method": "r²SCAN+rVV10", "program": "dft", "energy_above_hull_meV_per_atom": 115, "magnetic_order": "antiferromagnetic"}, "notes_on_the_results": {"notes": ["In the calculated order, spins are parallel out to 2.41 Å, and opposed in all of the Co–V pairs at 2.58 Å and in all at 2.90 Å. The real crystal's pattern can be another.", "It isn't an altermagnet, since a translation takes one spin's atoms to the other's, which makes the two spins' bands the same at every k-point. Of the orders that were searched, the best altermagnet lies 38 meV per Co or V atom higher. That compares the best order of each sort on the structure and k-points of the search's rougher runs, and so leaves out what each gains by relaxing.", "The remaining notes are on the crystal's structure and ground state.", "Another structure of this formula, one built by analogy with a form of CoTaTe₂, in space group P2_1/c, lies 14 meV per atom below the crystal."]}}